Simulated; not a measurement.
{"formula": "NaLa2(CO3)3F", "space_group": "P-6m2", "property": "spin–orbit splittings at the band edges", "method": {"name": "r²SCAN with spin–orbit coupling", "program": "dft", "known_error": "In our tests on 11 semiconductors with no atom heavier than tellurium, r²SCAN's split-off energies were typically 5% under the measured ones (in Carrier and Wei, arXiv:cond-mat/0403409), while its gaps are usually too narrow, and its spin splittings have had only one test against measurement (Sakano et al., arXiv:1205.3005)."}, "notes": ["The bands, and so the gap, were made self-consistent with spin–orbit coupling, with no atom moved.", "The remaining notes are on the crystal's structure and ground state.", "The gap in r²SCAN is typically 20 to 30% too narrow, by our tests."], "structure": {"cell": {"a": 5.099, "c": 8.657}, "sites": [["Na", "1a", 0, 0, 0], ["La", "2h", "1/3", "2/3", 0.2749], ["C", "1b", 0, 0, 0.5], ["C", "2i", "2/3", "1/3", 0.1938], ["O", "3k", 0.1456, 0.8544, 0.5], ["O", "6n", 0.8119, 0.1881, 0.1964], ["F", "1c", "1/3", "2/3", 0]], "relaxed_in": "r²SCAN", "starting_structure": "a calculated one from the Open Quantum Materials Database"}, "values": {"r²SCAN_gap_without_the_coupling_eV": 4.27, "r²SCAN_gap_with_the_coupling_eV": 4.27, "valence_top_at": "A", "conduction_bottom_at": "Γ", "valence_spin_splitting_meV": 0, "valence_spin_splitting_coefficient_α_eV_Å": "under 0.05", "conduction_spin_splitting_meV": 0, "conduction_spin_splitting_coefficient_α_eV_Å": "under 0.05"}, "ground_state": {"method": "r²SCAN", "program": "dft", "energy_above_hull_meV_per_atom": 0, "magnetic_order": "none"}, "notes_on_the_results": {"notes": ["Without the coupling, neither edge is a threefold level that lies clear of the other bands, so no split-off energy is given.", "Spins at the valence edge: the band's two branches lie within 1 meV of each other. Near A they have no splitting that is linear in k, or one with a coefficient under 0.05 eV Å.", "Spins at the conduction edge: the band's two branches lie within 1 meV of each other. Near Γ they have no splitting that is linear in k, or one with a coefficient under 0.05 eV Å."]}, "run_times": {"this_property": ["r²SCAN+SOC single point with band energies (16 atoms, 75 k-points, with a search for the band edges): 59 s on 16 vCPUs (AMD EPYC)."]}}